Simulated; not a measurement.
{"formula": "K4Pu2Br9", "space_group": "P-3c1", "property": "relaxed structure and formation energy", "method": {"name": "r²SCAN+U (U = 1 eV on Pu)", "program": "dft", "known_error": "On 18 oxides and halides of Np and Pu in our tests, each left out of the fit of its elements' energies, it missed measured formation enthalpies by 0.04 eV per atom on average, but, partly against estimated enthalpies, it put some halides 0.05 to 0.27 too low."}, "notes": ["A learned potential took the relaxation's first steps, and DFT finished it. No distortion of lower symmetry was looked for, except any that an order of spins or orbitals brings, so the crystal may be unstable against one.", "The values with spin–orbit coupling rest on a further run, with no atom moved and the spins started along c. All the others leave it out.", "The hull is built from a list of measured and predicted phases of these elements, in the same method. Most of those were relaxed by a learned potential and then loosely by DFT, which in a few left the potential's cell as it was.", "The energies of the metals with a U, and of O₂, F₂ and Cl₂, each have a shift that is fitted to measured formation enthalpies.", "The density takes Pu's mass number as 244.", "A label such as K1 counts that element's sites, in the structure's order.", "The formation energy is relative to bcc K, Pu's fitted energy and solid Br₂.", "Our list of phases has no other structure of this formula, so none was compared.", "In our tests, r²SCAN+U put plutonium's dihalides, Pu₂Cl₅ and Pu₂Br₅ 40 to 110 meV per atom below mixtures of the metal and the trihalide. That is doubtful, since a study of the phase diagram of Pu and PuCl₃ found no lower chloride (Los Alamos report LADC-5728).", "The moments on plutonium are the spins alone, without the orbital moment, which opposes the spin and is usually as large or larger. The real moments on plutonium, and their order, may be quite different, or they may vanish. With five 5f electrons plutonium's real moment is about 1 μB at most, and with six it is zero, so a larger spin here doesn't mean a larger real moment.", "Plutonium has no stable isotope, so this crystal is radioactive.", "The formation energy isn't corrected for spin–orbit coupling.", "In our tests on NpO₂ and PuO₂, the gap in r²SCAN+U was 0.9 to 1.4 eV too narrow (against the measured gaps in McCleskey et al., J. Appl. Phys. 113, 013515, 2013).", "r²SCAN+U can choose the wrong magnetic order, or give one to a crystal that really has none."], "caution": "Some of these results are doubtful; see the notes after them.", "values": {"formation_energy_eV_per_atom": -1.991, "energy_above_hull_meV_per_atom": 4, "band_gap_eV": 0.29, "gap_is_direct": true, "least_direct_gap_eV": 0.29, "density_g_per_cm3": 3.84, "volume_Å3_per_atom": 39.3, "magnetic_order": "ferromagnetic", "kind_of_order_is_decided_in_this_method": false, "net_moment_μB_per_formula_unit": 11.0, "band_gap_with_spin_orbit_eV": 0.26, "dimensions_of_bonding": 3, "is_polar": false, "nearest_neighbours_Å": {"Pu–Br": 2.91, "K–Br": 3.25}, "neighbours": {"K1": "6 Br (3 at 3.28 and 3 at 3.37 Å) [KBr₆ octahedron, angles 81 to 103°]", "K2": "6 Br (3 at 3.25 and 3 at 3.28 Å) [KBr₆ octahedron, angles 77 to 104°]", "Pu": "6 Br (3 at 2.91 and 3 at 3.03 Å) [PuBr₆ octahedron, angles 78 to 100°]", "Br1": "2 Pu at 3.03 Å and 2 K at 3.25 Å", "Br2": "1 Pu at 2.91 Å and 3 K (2 at 3.28 and 1 at 3.37 Å)"}, "lowest_mixture_of_other_formulas": [{"formula": "KPu2Br6", "space_group": "C2/m", "share_of_atoms": 0.6, "formation_energy_eV_per_atom": -2.001, "structure_is_from": "Alexandria"}, {"formula": "KBr", "space_group": "Fm-3m", "share_of_atoms": 0.4, "formation_energy_eV_per_atom": -1.988, "structure_is_from": "the Materials Project"}], "energy_above_that_mixture_meV_per_atom": 4}, "structure": {"cell": {"a": 8.071, "c": 20.9}, "sites": [["K", "4d", "1/3", "2/3", 0.0195], ["K", "4d", "1/3", "2/3", 0.3143], ["Pu", "4c", 0, 0, 0.1508], ["Br", "6f", 0.2745, 0, 0.25], ["Br", "12g", 0.0356, 0.3368, 0.9134]], "relaxed_in": "r²SCAN+U (U = 1 eV on Pu)", "before_relaxation": {"source": "a calculated one from the Alexandria database", "space_group": "P-3c1", "cell": {"a": 8.108, "c": 21.236}, "sites": [["K", "4d", "1/3", "2/3", 0.0201], ["K", "4d", "1/3", "2/3", 0.3146], ["Pu", "4c", 0, 0, 0.1524], ["Br", "6f", 0.2714, 0, 0.25], ["Br", "12g", 0.035, 0.332, 0.9124]]}}, "notes_on_the_results": {"notes": ["Through its 6 Br, Pu shares a face with 1 Pu. That count leaves out K.", "The relaxed crystal is itself among the listed phases, one from Alexandria.", "The magnetic order is undecided, since the lowest states are too close to rank with confidence.", "An order of the f orbitals strains the crystal by up to 0.5% and shifts atoms by up to 0.04 Å, which is averaged out in the structure that is given.", "Occupations of the f shells' natural orbitals, out of 1 for each spin, with U = 1 eV on Pu: Pu, majority 1.00 × 5, 0.50, 0.03 and minority 0.02 × 3, 0.01 × 3, 0.00. These 5f orbitals are found without spin–orbit coupling, which would mix them, so the real states are combinations of them.", "The electrons with a U may settle in several states, and this is the lowest that a search found in this cell. The orbitals with a U have less symmetry than the starting structure, and the atoms were free to follow.", "The band gap is direct, at Γ. Both edges of the gap belong to the majority spin.", "Spin–orbit coupling changes the gap by at most a third, and on average narrows the direct gaps by under a third of the least one, so the bands are taken not to be inverted by it. Its band edges weren't searched for again with spin–orbit coupling, so its gap with that may be too wide."]}, "run_times": {"relaxation_and_ground_state": ["The learned potential PET-OMat, first guess at the structure, which DFT may not use (30 atoms): 8 s on 4 vCPUs (AMD EPYC).", "r²SCAN+U single point, 2 runs (30 atoms, 9 k-points, spin-polarised): 1.7 to 2.8 min each on 4 vCPUs.", "r²SCAN+U single point, 19 runs (spin-polarised): from 18 s (30 atoms, 9 k-points, light settings) to 12 min (60 atoms, 8 k-points, light settings) on 16 vCPUs, summing to 50 min.", "r²SCAN+U single point (30 atoms, 72 k-points, spin-polarised): 14 min on 32 vCPUs (Intel Xeon).", "r²SCAN+U search for the lowest filling of the orbitals, 3 runs (30 atoms, 4 k-points, spin-polarised, light settings): 4.7 to 31 min each on 4 vCPUs, summing to 48 min.", "r²SCAN+U relaxation, with its SCF unconverged, 5 runs (30 atoms, spin-polarised): from 3.8 min (16 k-points) to 33 min (36 k-points, 5 steps) on 16 vCPUs (Intel Xeon), summing to 69 min.", "r²SCAN+U relaxation, with its SCF unconverged (60 atoms, 32 k-points, spin-polarised): 8.6 min on 32 vCPUs (AMD EPYC).", "r²SCAN+U relaxation, 5 runs (spin-polarised): from 8.6 min (30 atoms, 50 k-points, 2 steps) to 88 min (60 atoms, 32 k-points, 2 steps) on 32 vCPUs, summing to 2.5 h.", "r²SCAN+U relaxation (30 atoms, 16 k-points, spin-polarised, 2 steps): 16 min on 16 vCPUs (Intel Xeon).", "r²SCAN+U single point, with its SCF unconverged (30 atoms, 72 k-points, spin-polarised): 11 min on 16 vCPUs (Intel Xeon).", "r²SCAN+U single point with band energies, 3 runs (30 atoms, spin-polarised): from 87 s (9 k-points, bands at 11 k-points) to 6.8 min (64 k-points, bands at 64 k-points) on 16 vCPUs, summing to 11 min.", "r²SCAN+U+SOC single point with band energies (30 atoms, 9 k-points, bands at 11 k-points): 13 min on 16 vCPUs (Intel Xeon).", "Together these used 140 vCPU-hours."]}}